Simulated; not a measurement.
{"material": "amorphous SiO₂/largely crystalline HfO₂ with an oxide layer of 50% Al and 50% Sc", "family": "dipole layers between amorphous silica and largely crystalline hafnia", "design": {"dopant": "Sc", "codopant": "Al", "share": 50}, "added_cations_1e14_per_cm2": {"Al": 3.63, "Sc": 3.63}, "method": "Learned potentials made this structure. NEP89 quenched the two films, and PET-MAD relaxed them, and then, with every mass set to 25 u, melted the middle of the stack at 5000 K, held it at 3200 K for 4.5 ps, cooled it to 1400 K in 9 ps and then to 100 K, and relaxed it. r²SCAN at 500 eV (PAW, Γ point, dipole correction) then relaxed it for up to 12 steps, towards 0.12 eV/Å. Atoms tagged 0 stayed where the potentials put them, and those tagged 2 moved as one body. The undoped stacks' and crystalline oxides' values were calculated beforehand in the DFT code, with the same PAW files. A threshold shift is the vacuum step of a blank, which is the same stack with a layer of HfO₂, less this stack's.", "check_against_measurements": "This method missed its check: for six elements, differences between mean shifts were 0.32 V off, where 0.25 was allowed and predicting no change gives 0.44. That supports a large change's direction, and not its size. The other quantities are unchecked. Measured with Al alone, in other stacks: +40 mV for each 10¹⁴/cm² (Suarez-Segovia et al., IEEE Electron Device Letters), and +0.12 V for 0.56 nm of its oxide (Zheng et al., IEEE Transactions on Electron Devices, 2022). Measured with Sc alone, in other stacks: −0.05 V for a whole film of its oxide, with fixed charge taken out (Adachi et al., ECS Transactions 11(4), 157, 2007).", "limits": "There is no silicon channel, gate metal or fixed charge, and the layer was put at the interface by hand. The potentials have no explicit long-range electrostatics. PET-MAD's energies favour large dipoles more than r²SCAN's do, so it probably exaggerates differences between layers. The slab's free faces can set its gap. The melt's height is fixed by an assumed volume for each oxide, which the added thickness mostly repeats.", "note": "This is one small glass. Its step scatters from glass to glass by 0.6 to 1.2 V, depending on the layer, so only the mean of many is a prediction. A state's shares are as the DFT code divides it among the atoms, and another division would give other shares.", "zero_of_the_shifts": "The blank only adds HfO₂ to HfO₂, which should shift nothing, yet its vacuum step lies 0.26 ± 0.05 V from that of the stack with no layer, for an unknown cause. So the zero of these shifts is unsure by about that much, and those from the blank were mostly more negative than the measured ones. This layer's mean shift is negative from the blank and positive from the stack with no layer, so the calculation doesn't show which way it moves a threshold.", "threshold_shift_of_all_cells_V": {"mean": -0.108, "standard_error": 0.071, "cells": 127, "mean_from_the_stack_with_no_layer": 0.156}, "r2SCAN": {"vacuum_step_hafnia_less_silica_eV": -2.442, "slab_gap_eV": 3.616, "highest_filled_state_shares": {"O": 0.96, "Si": 0.02, "Hf": 0.0, "Sc": 0.01, "Al": 0.01}, "lowest_empty_state_shares": {"O": 0.39, "Si": 0.0, "Hf": 0.61, "Sc": 0.0, "Al": 0.0}, "threshold_shift_V": 0.797, "largest_force_left_eV_per_angstrom": 0.119, "dopants": {"Al": {"effective_coordination_number": 4.12, "oxygen_bond_angstrom": 1.792, "share_of_its_oxygens_on_Si": 0.38, "share_of_its_oxygens_on_Hf": 0.62}, "Sc": {"effective_coordination_number": 4.55, "oxygen_bond_angstrom": 2.076, "share_of_its_oxygens_on_Si": 0.59, "share_of_its_oxygens_on_Hf": 0.53}}, "Si_O_Si_bridges": 40, "oxygens_on_one_Si": 16, "O_O_bonds": 0}, "structure_from_the_learned_potentials": {"cell_angstrom": [10.5, 10.5, 29.0], "elements": "O O O O O O Si Si Si O O O Si O Si Si Si Si O O O O O Si O O O Si O O Si O O O Si O O O Si O O Si O O O O O Si Si O Si O O O O O Si O O Si O Si O Si Si Si O O Si O O O O Hf Hf O Hf Hf O O Hf O O O Hf O O O O O O O Hf O Hf O O O O O Hf Hf O O O Hf Hf Hf O Hf O Hf O O O Hf O Hf O O O O O Hf O O O O O Hf O O Hf O Hf O O O Hf O O Hf Hf O Sc Al O Sc O O O Sc O O O Al O O Al O Al Sc O O", "tags": "11001100000011010001100001110101101101101100000100001011100001010101011112222112122221212122212121222122211211112112121221211112221211111111221211111111111111111111", "positions_angstrom": [[7.879, 5.544, 12.538], [1.477, 4.338, 12.392], [2.245, 6.961, 6.219], [9.739, 0.756, 5.432], [1.673, 0.807, 11.386], [5.634, 10.229, 10.912], [4.377, 3.445, 7.0], [8.325, 4.834, 6.781], [2.793, 5.748, 7.147], [3.972, 4.904, 6.368], [1.731, 2.239, 9.071], [9.006, 8.667, 5.76], [1.055, 7.343, 14.877], [5.208, 8.436, 13.068], [6.05, 4.673, 9.009], [9.298, 2.264, 12.073], [5.438, 9.182, 6.837], [8.047, 7.608, 6.557], [8.058, 1.578, 7.203], [3.307, 2.896, 11.179], [4.47, 7.945, 10.678], [2.16, 9.079, 7.97], [0.265, 2.458, 7.009], [9.608, 6.411, 8.792], [4.755, 3.789, 8.561], [7.125, 4.24, 10.191], [5.346, 1.15, 13.44], [0.238, 0.028, 11.24], [3.973, 8.956, 6.161], [6.635, 5.046, 15.256], [6.451, 1.424, 7.081], [7.69, 2.136, 12.349], [3.428, 5.54, 10.954], [10.213, 9.863, 7.64], [8.324, 4.914, 11.118], [9.426, 3.764, 11.5], [1.187, 9.284, 5.562], [5.612, 6.111, 9.51], [2.997, 4.319, 11.948], [9.506, 5.06, 7.893], [9.209, 6.031, 10.301], [3.532, 4.206, 14.969], [5.422, 9.258, 8.48], [1.712, 4.614, 7.619], [3.032, 2.526, 6.887], [6.487, 8.022, 6.43], [5.645, 2.652, 6.369], [4.125, 6.568, 9.903], [9.346, 2.083, 6.343], [3.34, 6.514, 8.46], [2.411, 8.58, 6.434], [6.914, 4.845, 7.628], [9.1, 4.141, 15.024], [8.411, 7.38, 8.166], [0.465, 9.444, 10.081], [9.67, 1.206, 10.9], [2.604, 1.68, 10.342], [0.404, 7.352, 8.563], [8.251, 6.157, 5.844], [1.647, 2.975, 7.641], [6.047, 0.08, 6.277], [5.684, 8.712, 11.545], [5.942, 1.275, 8.614], [6.932, 1.316, 13.472], [10.173, 9.781, 6.019], [5.148, 0.1, 9.424], [8.738, 3.546, 5.859], [3.65, 0.672, 9.628], [0.667, 8.96, 8.583], [7.28, 9.179, 17.775], [8.308, 6.574, 16.465], [3.569, 9.306, 17.854], [4.07, 5.58, 15.74], [1.99, 4.417, 22.035], [8.987, 4.411, 22.041], [0.238, 0.276, 21.744], [0.243, 7.0, 23.137], [7.324, 2.963, 19.328], [5.513, 3.727, 19.784], [7.241, 5.526, 21.756], [8.422, 6.048, 14.405], [7.241, 0.277, 21.75], [5.492, 5.857, 23.568], [0.222, 2.997, 21.552], [3.739, 1.748, 23.136], [8.202, 8.033, 14.151], [1.988, 0.608, 23.554], [3.89, 4.582, 13.365], [5.487, 3.045, 23.521], [1.728, 7.043, 19.193], [1.998, 8.3, 23.5], [3.757, 8.25, 21.548], [0.234, 1.749, 23.136], [2.022, 4.272, 19.973], [3.748, 7.002, 23.136], [1.675, 1.839, 19.118], [8.994, 8.298, 23.514], [4.048, 1.231, 18.482], [1.994, 5.861, 23.56], [1.982, 3.047, 23.502], [5.493, 9.662, 22.032], [8.91, 0.098, 18.148], [8.99, 0.602, 23.561], [3.742, 0.277, 21.742], [5.498, 8.299, 23.511], [5.406, 10.357, 18.048], [7.445, 8.069, 19.482], [5.493, 4.412, 22.044], [5.499, 9.048, 19.769], [3.524, 8.044, 19.42], [5.601, 0.119, 16.091], [8.926, 5.63, 18.046], [5.484, 0.602, 23.559], [9.335, 1.924, 18.856], [1.336, 0.718, 16.274], [7.237, 1.748, 23.143], [3.34, 4.001, 17.753], [8.989, 9.662, 22.034], [10.477, 6.232, 14.241], [8.996, 5.855, 23.565], [3.747, 2.998, 21.555], [1.947, 4.111, 15.243], [3.745, 5.524, 21.751], [1.985, 0.176, 18.008], [1.406, 6.822, 16.387], [8.795, 9.573, 19.96], [7.662, 10.388, 13.712], [8.98, 3.046, 23.519], [7.235, 2.995, 21.558], [1.991, 9.666, 22.028], [4.14, 6.562, 18.221], [0.239, 5.523, 21.75], [5.817, 6.124, 16.824], [1.991, 9.418, 19.957], [3.596, 2.995, 19.341], [8.9, 4.283, 19.881], [10.178, 2.037, 13.444], [2.447, 7.379, 14.048], [2.218, 5.647, 17.699], [5.706, 7.74, 15.802], [0.237, 8.248, 21.551], [7.245, 7.002, 23.143], [0.283, 3.248, 19.431], [7.247, 8.247, 21.553], [4.31, 7.115, 14.166], [5.197, 1.535, 15.125], [0.424, 8.815, 14.963], [7.262, 9.217, 15.519], [6.983, 2.14, 14.983], [9.397, 7.218, 19.208], [7.294, 8.443, 11.507], [10.5, 0.172, 14.892], [6.924, 6.321, 18.658], [6.9, 1.123, 18.702], [0.211, 9.609, 18.282], [7.591, 3.616, 15.701], [0.268, 4.701, 17.986], [4.277, 2.89, 15.485], [0.411, 8.275, 19.58], [8.871, 0.024, 16.153], [8.389, 9.051, 12.708], [0.436, 4.053, 14.004], [10.046, 9.724, 12.491], [7.608, 3.872, 17.497]]}, "structure_after_r2SCAN": {"cell_angstrom": [10.5, 10.5, 29.0], "elements": "O O O O O O Si Si Si O O O Si O Si Si Si Si O O O O O Si O O O Si O O Si O O O Si O O O Si O O Si O O O O O Si Si O Si O O O O O Si O O Si O Si O Si Si Si O O Si O O O O Hf Hf O Hf Hf O O Hf O O O Hf O O O O O O O Hf O Hf O O O O O Hf Hf O O O Hf Hf Hf O Hf O Hf O O O Hf O Hf O O O O O Hf O O O O O Hf O O Hf O Hf O O O Hf O O Hf Hf O Sc Al O Sc O O O Sc O O O Al O O Al O Al Sc O O", "tags": "11001100000011010001100001110101101101101100000100001011100001010101011112222112122221212122212121222122211211112112121221211112221211111111221211111111111111111111", "positions_angstrom": [[7.576, 5.625, 12.353], [1.336, 4.186, 12.181], [2.245, 6.961, 6.219], [9.739, 0.756, 5.432], [1.609, 0.85, 11.364], [5.626, 10.201, 10.891], [4.377, 3.445, 7.0], [8.325, 4.834, 6.781], [2.793, 5.748, 7.147], [3.972, 4.904, 6.368], [1.731, 2.239, 9.071], [9.006, 8.667, 5.76], [0.874, 7.281, 14.534], [5.238, 8.377, 13.034], [6.05, 4.673, 9.009], [9.101, 2.244, 11.915], [5.438, 9.182, 6.837], [8.047, 7.608, 6.557], [8.058, 1.578, 7.203], [3.331, 2.878, 11.112], [4.374, 7.934, 10.67], [2.16, 9.079, 7.97], [0.265, 2.458, 7.009], [9.608, 6.411, 8.792], [4.755, 3.789, 8.561], [7.155, 4.176, 10.11], [5.034, 1.198, 13.046], [0.166, 0.117, 11.139], [3.973, 8.956, 6.161], [6.295, 5.064, 14.884], [6.451, 1.424, 7.081], [7.486, 2.074, 12.014], [3.306, 5.549, 10.906], [10.213, 9.863, 7.64], [8.232, 4.956, 11.059], [9.282, 3.825, 11.632], [1.187, 9.284, 5.562], [5.588, 6.068, 9.605], [2.868, 4.278, 11.814], [9.506, 5.06, 7.893], [9.212, 6.023, 10.302], [3.219, 4.139, 14.795], [5.422, 9.258, 8.48], [1.712, 4.614, 7.619], [3.032, 2.526, 6.887], [6.487, 8.022, 6.43], [5.645, 2.652, 6.369], [4.082, 6.549, 9.897], [9.346, 2.083, 6.343], [3.34, 6.514, 8.46], [2.411, 8.58, 6.434], [6.914, 4.845, 7.628], [8.79, 4.142, 14.77], [8.411, 7.38, 8.166], [0.45, 9.464, 10.069], [9.638, 1.31, 10.704], [2.597, 1.661, 10.319], [0.404, 7.352, 8.563], [8.251, 6.157, 5.844], [1.647, 2.975, 7.641], [6.047, 0.08, 6.277], [5.635, 8.661, 11.476], [5.942, 1.275, 8.614], [6.626, 1.289, 13.092], [10.173, 9.781, 6.019], [5.139, 0.097, 9.407], [8.738, 3.546, 5.859], [3.629, 0.631, 9.624], [0.667, 8.96, 8.583], [6.88, 9.11, 17.383], [7.944, 6.524, 16.207], [3.174, 9.184, 17.456], [3.748, 5.5, 15.56], [1.573, 4.31, 21.642], [8.57, 4.304, 21.648], [-0.179, 0.169, 21.351], [-0.174, 6.894, 22.744], [6.901, 2.872, 18.922], [5.099, 3.616, 19.407], [6.824, 5.419, 21.364], [8.201, 6.08, 14.189], [6.824, 0.17, 21.358], [5.075, 5.75, 23.175], [-0.195, 2.891, 21.16], [3.322, 1.641, 22.743], [8.081, 8.072, 13.943], [1.571, 0.501, 23.161], [3.686, 4.574, 13.243], [5.07, 2.938, 23.128], [1.334, 6.949, 18.817], [1.581, 8.194, 23.107], [3.34, 8.143, 21.155], [-0.183, 1.642, 22.743], [1.615, 4.168, 19.584], [3.331, 6.896, 22.743], [1.272, 1.709, 18.814], [8.576, 8.191, 23.121], [3.629, 1.102, 18.099], [1.577, 5.754, 23.167], [1.564, 2.94, 23.11], [5.076, 9.556, 21.639], [8.511, 0.01, 17.734], [8.572, 0.496, 23.168], [3.325, 0.17, 21.349], [5.081, 8.192, 23.118], [4.995, 10.252, 17.63], [7.045, 8.022, 19.099], [5.076, 4.305, 21.651], [5.095, 8.983, 19.385], [3.136, 7.941, 19.034], [5.218, 0.054, 15.68], [8.571, 5.55, 17.757], [5.067, 0.496, 23.166], [8.912, 1.864, 18.397], [0.926, 0.729, 15.993], [6.82, 1.642, 22.75], [2.956, 3.854, 17.397], [8.572, 9.555, 21.641], [10.251, 6.192, 13.91], [8.579, 5.748, 23.172], [3.33, 2.891, 21.162], [1.629, 4.097, 15.018], [3.328, 5.418, 21.358], [1.603, 0.072, 17.66], [1.133, 6.752, 16.055], [8.379, 9.516, 19.576], [7.323, 10.354, 13.352], [8.563, 2.939, 23.126], [6.818, 2.889, 21.165], [1.574, 9.56, 21.635], [3.791, 6.416, 17.966], [-0.178, 5.416, 21.358], [5.507, 6.0, 16.582], [1.583, 9.319, 19.576], [3.185, 2.856, 18.976], [8.501, 4.176, 19.503], [9.91, 1.963, 13.307], [2.283, 7.235, 13.728], [1.859, 5.52, 17.352], [5.365, 7.634, 15.591], [-0.18, 8.141, 21.158], [6.828, 6.896, 22.75], [-0.118, 3.123, 19.037], [6.83, 8.14, 21.16], [4.142, 6.927, 13.891], [4.881, 1.493, 14.744], [0.304, 8.768, 14.617], [6.815, 9.143, 15.109], [6.665, 2.114, 14.612], [9.013, 7.149, 18.871], [7.218, 8.332, 11.298], [10.18, 0.09, 14.583], [6.568, 6.228, 18.394], [6.473, 1.051, 18.28], [-0.197, 9.504, 17.903], [7.225, 3.621, 15.319], [-0.112, 4.603, 17.622], [3.947, 2.791, 15.23], [0.025, 8.179, 19.19], [8.494, -0.095, 15.765], [8.246, 9.058, 12.483], [0.143, 4.024, 13.719], [9.852, 9.848, 12.344], [7.126, 3.867, 17.127]]}, "run_times": ["melt and quench of 2 cells with the learned potential PET-MAD, 64 runs (164 atoms): 2,060 to 5,225 s each on 4 vCPUs (AMD EPYC, Intel Xeon).", "r²SCAN relaxation, 128 runs (164 atoms): 98 to 963 s each on 16 vCPUs (AMD EPYC, Intel Xeon).", "HSE06 single point, 4 runs (164 atoms): 377 to 1,376 s each on 16 vCPUs (AMD EPYC, Intel Xeon)."]}